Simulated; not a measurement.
{"formula": "Mn3PdS6", "space_group": "R-3", "property": "magnetic ground state among collinear orders", "method": {"name": "r²SCAN", "program": "dft", "known_error": "On metals of V to Ni other than oxides and halides in our tests, it told rightly whether a magnet has a net moment or is an antiferromagnet in 82 of 96, made strong magnets' net moments 14% too large on average, and gave moments to 13 of 22 that have no magnetic order. Its competing phases and elements may have used any of our builds. Put on one zero, their energies agreed within 0.13 meV per atom in nine of ten, but about one magnetic run in fifty ended in another state."}, "notes": ["The moments are spins alone, and a site's is that within a sphere whose radius is about 0.4 of its atom's shortest bond.", "A label such as Mn1 counts that element's sites, in the structure's order.", "Plain r²SCAN's moments in the antiferromagnetic metals that we tested were about right where the measured ones are large, but 1 to 2 μB too high where those are about 2 μB or less. Plain r²SCAN also gives moments, small or large, to many metals that have no magnetic order.", "Without a U, r²SCAN can turn an insulating sulfide or selenide with moments into a metal, as r²SCAN did GaV₄S₈ in our tests, though most such metals had no gap in HSE06 either."], "caution": "Some of these results are doubtful; see the notes after them.", "structure": {"cell": {"a": 5.977, "c": 17.422}, "sites": [["Mn", "3a", 0, 0, 0], ["Mn", "6c", 0, 0, 0.3292], ["Pd", "3b", 0, 0, 0.5], ["S", "18f", -0.0064, 0.3351, 0.7427]], "relaxed_in": "r²SCAN", "starting_structure": "a calculated one from the Alexandria database"}, "values": {"magnetic_order": "antiferromagnetic", "kind_of_order_is_decided_in_this_method": true, "net_moment_μB_per_formula_unit": 0.0, "site_moments_μB": {"Mn1": [3.56, -3.56], "Mn2": [3.31, -3.31], "S": [0.1, -0.1]}, "list_of_orders": [{"order": "the ground state's order (spins opposed in none of the Mn1–Mn2 pairs at 3.43 Å and all at 5.75 Å)", "energy_meV_per_magnetic_atom": -0.7}, {"order": "parallel spins on Mn1 and Mn2 with Pd opposed", "energy_meV_per_magnetic_atom": 0}, {"order": "spins opposed in 2/3 of the Mn1–Mn2 pairs at 3.43 Å and all at 5.75 Å", "energy_meV_per_magnetic_atom": 28}, {"order": "spins opposed in 1/3 of the Mn1–Mn2 pairs at 3.43 Å and none at 5.75 Å", "energy_meV_per_magnetic_atom": 28}, {"order": "spins opposed in all of the Mn1–Mn2 pairs at 3.43 Å and none at 5.75 Å", "energy_meV_per_magnetic_atom": 54}]}, "ground_state": {"method": "r²SCAN", "program": "dft", "energy_above_hull_meV_per_atom": 57}, "notes_on_the_results": {"notes": ["By their coarse meshes of k-points, the list's energies can be several meV off.", "Spins are parallel out to 3.45 Å, and opposed in all of the Mn1–Mn2 pairs at 5.73 Å and in all of the Mn2–Mn2 pairs at 5.95 Å. The spins form alternating (001) layers, 5.8 Å apart.", "This is the lowest state found from 12 collinear starts. The list's distances and energies, per Mn, are from rougher runs with fewer k-points, on the structure relaxed from parallel spins. With the two compared states relaxed and with the full k-points, this state lies 5.2 meV per Mn below the state whose large Mn spins are parallel. The list leaves out further states, from +30 up."]}}